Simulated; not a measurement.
{"formula": "MnCoNiIn", "space_group": "F-43m", "property": "Bader charges", "method": {"name": "r²SCAN, with Bader's analysis of the density", "program": "our DFT code", "known_error": "In our tests on over 100 crystals, our DFT code's and VASP's mean charges of an element differed by 0.01 e in the median, and by about 0.3 e at most, in perchlorates, where our DFT code's match a calculation with all the electrons."}, "notes": ["A Bader charge is not an oxidation state: in a salt it's usually smaller, and in an alloy it also counts how the atoms share the space.", "Our own script averages the atoms' charges, and gives any maximum of the density on a bond between two like atoms of a non-metal or metalloid to those atoms.", "Electrons between the atoms, as in an electride, count as an atom's unless the density has a maximum there.", "The remaining notes are on the crystal's structure and ground state.", "r²SCAN puts the magnetic metals Cr, Fe and Co too low in energy beside many of their compounds, so one that has been made can seem unstable, most of all where that element is among its competing phases.", "r²SCAN can give a metal moments that are too large, or that the real one lacks, and can choose the wrong order."], "values": {"mean_charges_e": {"Mn": 0.55, "Co": -0.3, "Ni": -0.52, "In": 0.27}, "mean_basin_volumes_Å3": {"Mn": 11.7, "Co": 13.3, "Ni": 13.7, "In": 15.6}}, "structure": {"cell": {"a": 6.009}, "sites": [["Mn", "4a", 0, 0, 0], ["Co", "4c", 0.25, 0.25, 0.25], ["Ni", "4d", 0.75, 0.75, 0.75], ["In", "4b", 0.5, 0.5, 0.5]], "relaxed_in": "r²SCAN", "starting_structure": "a calculated one from the Open Quantum Materials Database"}, "ground_state": {"method": "r²SCAN", "program": "our DFT code", "energy_above_hull_meV_per_atom": 62, "magnetic_order": "ferromagnetic"}, "run_times": {"this_property": ["Our DFT code, r²SCAN single point with Bader charges (4 atoms, 16×16×16 k-mesh, spin-polarised): 55 s on 4 vCPUs (AMD EPYC)."]}}